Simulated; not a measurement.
{"formula": "Gd0.25Sc0.75AlO3", "space_group": "Pnma", "property": "random alloy", "of": {"alloy": "Gd1-xScxAlO3", "x": 0.75}, "method": {"name": "r²SCAN on a special quasirandom cell of 80 atoms, at 0 K and without the entropy of mixing; the gap is HSE06's without spin–orbit coupling, from that cell's highest filled level to its lowest empty one", "program": "The DFT code, and icet 4.0 for the arrangement"}, "notes": ["The gap is that of one small arrangement, whose outermost levels may lie on a few atoms, so it can differ in a larger cell.", "In our tests two codes' mixing energies differed by up to 1.3 meV per atom, which here would be 0.03 eV in the interaction parameter.", "r²SCAN can choose the wrong magnetic order for an end member, or give one to a crystal that really has none.", "The cell holds only 4 Gd atoms, so it is a rough stand-in for a random alloy.", "Our list of phases has no other structure of this formula, so none was compared."], "structure": {"cell": {"a": 5.262, "b": 7.276, "c": 5.015}, "sites": [[{"Gd": 0.25, "Sc": 0.75}, "4c", 0.0639, 0.25, 0.4806], ["Al", "4a", 0, 0, 0], ["O", "4c", 0.4626, 0.25, 0.6102], ["O", "8d", 0.1991, 0.5572, 0.6972]], "relaxed_in": "r²SCAN", "starting_structure": "one between the relaxed GdAlO3 and ScAlO3, both begun in the structure of GdAlO3, which is a measured one from the Crystallography Open Database"}, "values": {"band_gap_eV": 6.53, "mixing_energy_meV_per_atom": 24.5, "interaction_parameter_eV_per_shared_site": 0.653, "formation_energy_eV_per_atom": -3.547, "net_spin_moment_μB_per_atom": 0.0, "mean_sizes_of_spin_moments_in_atomic_spheres_μB": {"Gd": 6.82}, "density_g_per_cm3": 5.12, "volume_Å3_per_atom": 9.6, "volume_above_vegards_law_percent": 0.6}, "ground_state": {"method": "r²SCAN", "program": "dft", "energy_above_hull_meV_per_atom": 40}, "notes_on_the_results": {"notes": ["Among measured and predicted phases the hull is of Sc3AlO6 (R-3), Gd3Sc2Al3O12 (Ia-3d) and Al2O3 (R-3c), and lies 16 meV per atom below the end members in this structure, from which the mixing energy is taken.", "The cell's spins were started in the antiferromagnetic order that was found for GdAlO3. No other start was tried, so a lower state may exist, and a real alloy's spins may be disordered. The mixing energy is taken from each end member's own lowest state, which for ScAlO3 has no moments.", "The structure is the supercell's average, in GdAlO3's symmetry, and the atoms lie up to 0.17 Å from its sites. A learned potential took the relaxation's first steps, and DFT finished it.", "The formation energy is relative to hcp Sc (ferromagnetic in r²SCAN, unlike the real metal; the moments lower it by about 40 meV per atom), ferromagnetic hcp Gd, fcc Al and O₂ molecules."], "on_the_method": {"known_error": "In our tests on 19 crystals other than halides to which it gave over 6 eV, HSE06 missed the measured gap, mostly an edge of absorption, by 0.65 eV on average, and was usually too narrow."}}, "run_times": {"this_property": ["r²SCAN single point, 14 runs (20 atoms): from 13 s (54 k-points, spin-polarised, light settings) to 69 s (200 k-points, spin-polarised) on 4 vCPUs, summing to 4.8 min.", "r²SCAN single point, 10 runs (spin-polarised): from 7 s (40 atoms, 3×3×3 k-mesh, light settings) to 3.9 min (80 atoms, 60 k-points) on 16 vCPUs (AMD EPYC), summing to 5.5 min.", "r²SCAN relaxation, 3 runs: from 8 s (20 atoms, 54 k-points, spin-polarised, 6 steps) to 2.7 min (80 atoms, 3×3×3 k-mesh, spin-polarised, 5 steps) on 16 vCPUs (AMD EPYC), summing to 3.0 min.", "r²SCAN relaxation (20 atoms, 36 k-points, 5 steps): 14 s on 4 vCPUs (AMD EPYC).", "r²SCAN single point with band energies, 4 runs: from 8 s (20 atoms, 72 k-points, bands at 91 k-points) to 5.0 min (80 atoms, 60 k-points, bands at 37 k-points, spin-polarised) on 16 vCPUs (AMD EPYC), summing to 9.6 min.", "r²SCAN single point with band energies, 3 runs (20 atoms): from 13 s (72 k-points, bands at 30 k-points) to 2.5 min (200 k-points, bands at 18 k-points, spin-polarised) on 4 vCPUs, summing to 4.4 min.", "The learned potential PET-MAD, first guess at the structure, which DFT may not use (20 atoms): 11 s on 4 vCPUs (Intel Xeon).", "The learned potential PET-OMat, relaxations of the shaken end members, with the choice of their supercell (80 atoms): 26 s on 4 vCPUs (Intel Xeon).", "icet and the learned potential PET-OMat, search for a special quasirandom structure, and its relaxation to start DFT from (80 atoms): 29 s on 4 vCPUs (Intel Xeon).", "HSE06 single point with band energies (80 atoms, 8 k-points, bands at 1 k-point, spin-polarised): 3.0 min on 32 vCPUs (AMD EPYC).", "Together these used 7.1 vCPU-hours.", "Its runs, timed or not, include those on its pure end members."]}}